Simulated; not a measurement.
{"formula": "CaAu8Bi3", "space_group": "R3m", "property": "plasma frequency and Fermi velocity", "method": {"name": "r²SCAN", "program": "The DFT code and BoltzTraP2 26.3.1", "known_error": "In our tests on 28 metals, its plasma frequencies missed the measured ones by 13% in the median and were mostly too high, most of all in the magnets Fe and FeSn, at 1.7 and 2.6 times the measured."}, "notes": ["BoltzTraP2 interpolated the bands from 98 irreducible k-points. The sums over the Fermi surface are at 300 K, without spin–orbit coupling. The plasma frequency is Drude's, unscreened. All electrons are taken to have one mean free path λ, which isn't calculated. Correlations that make electrons heavier are left out."], "structure": {"cell": {"a": 5.67, "c": 27.783}, "sites": [["Ca", "3a", 0, 0, 0], ["Au", "3a", 0, 0, 0.1897], ["Au", "3a", 0, 0, 0.6884], ["Au", "9b", 0.1659, 0.8341, 0.2738], ["Au", "9b", 0.168, 0.832, 0.7708], ["Bi", "3a", 0, 0, 0.382], ["Bi", "3a", 0, 0, 0.5033], ["Bi", "3a", 0, 0, 0.8719]], "relaxed_in": "r²SCAN", "starting_structure": "a calculated one from the Alexandria database"}, "values": {"plasma_frequency_eV": 2.53, "rms_fermi_velocity_1e5_m_per_s": 4.7, "resistivity_times_mean_free_path_1e-16_ohm_m2": 38.0, "lowest_plasma_frequency_eV": 2.45, "highest_plasma_frequency_eV": 2.69, "resistivity_times_mean_free_path_along_best_axis_1e-16_ohm_m2": 37.3, "resistivity_times_mean_free_path_along_worst_axis_1e-16_ohm_m2": 38.4}, "ground_state": {"method": "r²SCAN", "program": "dft", "energy_above_hull_meV_per_atom": 28, "magnetic_order": "none"}, "notes_on_the_results": {"notes": ["The plasma frequency is 2.45 eV in the ab plane and 2.69 along c, with a root mean square of 2.53. On their own k-mesh, these sums have 0.24 states per eV and atom at the Fermi level.", "The resistivity times λ is 38.4 × 10⁻¹⁶ Ω m² in the ab plane and 37.3 along c, with a harmonic mean of 38.0.", "The remaining notes are on the crystal's structure and ground state.", "Spin–orbit coupling takes the ground state's density of states at the Fermi level from 0.25 to 0.31 per eV per atom."]}, "run_times": {"this_property": ["r²SCAN single point with band energies (12 atoms, 196 k-points, bands at 35 k-points): 37 s on 4 vCPUs (AMD EPYC).", "r²SCAN single point with band energies, 2 runs (12 atoms, 196 k-points): 12 s (bands at 98 k-points) and 50 s (bands at 320 k-points) on 16 vCPUs (AMD EPYC).", "BoltzTraP2, band interpolation and Boltzmann transport, 2 runs (12 atoms, 4 bands): 3 s (35 irreducible k-points) and 4 s (98 irreducible k-points) on 4 vCPUs (AMD EPYC).", "Together these used 19 vCPU-minutes."]}}